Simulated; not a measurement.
{"material": "amorphous Ba₀.₇Sr₀.₃O₁ on 4H-SiC", "family": "amorphous insulators on GaN and silicon carbide", "design": {"channel": "4H-SiC", "host": "Ba", "guest": "Sr", "share": 0.3, "nitrogen": 0}, "what": "one cell of amorphous Ba₀.₇Sr₀.₃O₁", "formula": "Ba32Sr14O46", "method": "Quenched from the melt with the learned potential PET-MAD, which also gave the vibrations, and relaxed with its cell in r²SCAN (our DFT code). The gap with vibrations is from one snapshot, so its difference from the gap at rest is noisy. A gap is at Γ. It passes over one filled level for every 20 anions, and up to as many empty ones that are spread over fewer than ten atoms. Our DFT code is version 0.2.0, and VASP is version 6.6.1, in our patched build r10. PET-MAD gives forces in two ways, as the gradient of its energy and by a quicker direct prediction, which needn't agree with it. This cell was quenched with the gradient, and the glasses in the method's own check against measurements with the direct forces. The optical permittivity is from r²SCAN in VASP.", "check_against_measurements": {"summary": "Barriers for holes were compared with 18 photoemission values from three groups, mostly of simple oxides on GaN. A change of insulator within one group's values was 0.63 eV off, against 1.03 eV for predicting no change, but among the metal oxides alone it was hardly better than predicting no change. Barriers for electrons failed the same check (1.6 eV off, no better than no change), and oxynitrides, the interface's own dipole and the other properties are unchecked.", "properties": {"barrier for holes": {"bar": "missed, with an error in a change of 0.63 eV, where 0.5 was allowed and predicting no change gives 1.03", "least_change_taken_as_resolved": "0.65 eV"}}, "failed": {"barrier for electrons": "an error in a change of 1.63 eV, against a bar of 0.50 and 1.60 for predicting no change"}}, "known_limit": "Against 12 measured cases on GaN and SiC, ten of this method's conduction edges were within about 0.8 eV, as often high as low. MgO's was about 3 eV too low, and that of an oxide of Al and Ti 1.5 eV too high. So a change in the barrier for electrons between insulators was no better than predicting none.", "caveats": ["By our own rule, a cell is partly crystallised if its cations' strongest Bragg peak is over half a perfect crystal's. Glassy ones have 0.15 to 0.4 of it, and some lie between.", "The hybrid's gaps of these glasses can miss those of real films by about 2 eV either way. Silica's is 9.9 eV against a measured 8.9 (Afanas'ev and Stesmans, 2000), and MgO's barriers on GaN are 2.3 eV for holes and 0.1 for electrons, against a measured 1.2 and 2.8 (Supardan and colleagues, 2019)."], "quench_ps": 13.8, "partly_crystallised": false, "density_g_cm3": 5.246, "optical_permittivity_zz": 3.777, "gap_ev": {"r2scan": 2.654, "hse06": 3.497, "dielectric_dependent_pbe0": 4.339, "dielectric_dependent_pbe0_with_vibrations": 4.05}, "cations": {"Ba": {"anions_around": 4.875, "median_bond_angstrom": 2.657}, "Sr": {"anions_around": 5.071, "median_bond_angstrom": 2.501}}, "largest_force_left_ev_angstrom": 0.053, "structure_from_learned_potential": {"lattice_angstrom": [[12.646, 0.0, 0.0], [0.0, 12.646, 0.0], [0.0, 0.0, 12.646]], "sites_fractional": [["O", 0.6296, 0.2811, 0.6435], ["Ba", 0.5812, 0.122, 0.4971], ["O", 0.4313, 0.5022, 0.4375], ["O", 0.8765, 0.3865, 0.6197], ["O", 0.6537, 0.5262, 0.6182], ["Sr", 0.0679, 0.5831, 0.7927], ["O", 0.4198, 0.0353, 0.6802], ["Ba", 0.3681, 0.0309, 0.8709], ["Ba", 0.7553, 0.178, 0.2608], ["Ba", 0.2831, 0.2569, 0.0458], ["O", 0.7158, 0.0128, 0.6313], ["O", 0.9352, 0.9685, 0.9527], ["Sr", 0.3023, 0.5971, 0.5451], ["Ba", 0.6127, 0.8513, 0.2907], ["Sr", 0.33, 0.5423, 0.976], ["O", 0.1997, 0.9153, 0.8042], ["O", 0.2975, 0.2844, 0.577], ["Ba", 0.2787, 0.8052, 0.071], ["Sr", 0.8695, 0.1828, 0.6462], ["Ba", 0.5312, 0.4116, 0.2722], ["Sr", 0.0661, 0.826, 0.9129], ["Sr", 0.621, 0.8487, 0.6074], ["O", 0.0105, 0.8458, 0.4248], ["O", 0.5424, 0.2111, 0.3176], ["O", 0.4513, 0.7121, 0.938], ["Ba", 0.8996, 0.8875, 0.1352], ["O", 0.1892, 0.676, 0.9051], ["O", 0.9481, 0.04, 0.2629], ["Ba", 0.0649, 0.0741, 0.8233], ["O", 0.9293, 0.5682, 0.4283], ["Ba", 0.9458, 0.4122, 0.3139], ["Ba", 0.6009, 0.8704, 0.0111], ["Ba", 0.838, 0.6371, 0.5948], ["O", 0.6727, 0.5191, 0.9167], ["O", 0.9706, 0.7437, 0.7616], ["O", 0.9726, 0.0026, 0.6431], ["Ba", 0.783, 0.6352, 0.2844], ["Sr", 0.5695, 0.6284, 0.482], ["Ba", 0.1414, 0.9613, 0.3131], ["O", 0.238, 0.0457, 0.4635], ["O", 0.9111, 0.271, 0.0947], ["Ba", 0.8239, 0.9101, 0.7743], ["O", 0.7227, 0.7505, 0.4698], ["O", 0.2608, 0.625, 0.1411], ["Ba", 0.2467, 0.3567, 0.7731], ["O", 0.7383, 0.732, 0.0738], ["Ba", 0.7342, 0.3749, 0.4878], ["O", 0.2379, 0.1694, 0.8677], ["O", 0.1737, 0.423, 0.959], ["O", 0.231, 0.1303, 0.1917], ["O", 0.5386, 0.9316, 0.4482], ["Ba", 0.3646, 0.8987, 0.5175], ["Ba", 0.0708, 0.3735, 0.5573], ["O", 0.4375, 0.8602, 0.1821], ["O", 0.2473, 0.7357, 0.4323], ["Sr", 0.2414, 0.1219, 0.6361], ["O", 0.9461, 0.5531, 0.1801], ["Ba", 0.3287, 0.7555, 0.787], ["Sr", 0.5627, 0.6144, 0.7742], ["O", 0.4293, 0.4528, 0.812], ["O", 0.7365, 0.4177, 0.2704], ["Ba", 0.7961, 0.1108, 0.9955], ["Sr", 0.0882, 0.5824, 0.0625], ["Ba", 0.5443, 0.349, 0.9374], ["O", 0.1726, 0.521, 0.6537], ["Ba", 0.4722, 0.0769, 0.1829], ["Sr", 0.8066, 0.6619, 0.9023], ["O", 0.6764, 0.0083, 0.1666], ["Ba", 0.0817, 0.8465, 0.6109], ["O", 0.0641, 0.2404, 0.7102], ["Ba", 0.9935, 0.3277, 0.9013], ["Ba", 0.6053, 0.117, 0.7623], ["Sr", 0.5737, 0.6169, 0.0681], ["O", 0.0761, 0.797, 0.1139], ["Ba", 0.8623, 0.9759, 0.4591], ["Sr", 0.747, 0.4012, 0.7547], ["O", 0.6767, 0.9919, 0.8907], ["O", 0.5803, 0.6334, 0.2704], ["O", 0.7895, 0.1798, 0.4527], ["O", 0.7059, 0.7416, 0.7568], ["Ba", 0.8116, 0.4439, 0.0738], ["O", 0.8056, 0.2325, 0.8329], ["O", 0.9325, 0.5148, 0.9106], ["O", 0.4509, 0.7095, 0.6209], ["Ba", 0.3774, 0.6628, 0.2871], ["Ba", 0.2831, 0.2323, 0.3787], ["Ba", 0.0691, 0.6847, 0.3348], ["O", 0.1013, 0.2971, 0.3554], ["Sr", 0.0462, 0.1882, 0.2072], ["O", 0.4587, 0.1668, 0.0006], ["O", 0.4706, 0.4505, 0.0814], ["Ba", 0.4685, 0.3893, 0.6136]]}, "structure_after_r2scan": {"lattice_angstrom": [[12.708, -0.507, -0.048], [-0.507, 12.964, -0.539], [-0.048, -0.539, 12.256]], "sites_fractional": [["O", 0.6361, 0.2702, 0.6474], ["Ba", 0.5614, 0.1045, 0.5008], ["O", 0.4223, 0.4818, 0.4341], ["O", 0.8874, 0.4353, 0.6464], ["O", 0.6364, 0.5242, 0.6286], ["Sr", 0.0258, 0.5544, 0.7627], ["O", 0.4359, 0.0313, 0.6597], ["Ba", 0.363, 0.9857, 0.8365], ["Ba", 0.8028, 0.1956, 0.2781], ["Ba", 0.2944, 0.2357, 0.0137], ["O", 0.7271, 0.029, 0.6038], ["O", 0.9321, 0.9753, 0.9275], ["Sr", 0.2379, 0.5114, 0.4751], ["Ba", 0.6239, 0.8551, 0.2834], ["Sr", 0.3264, 0.5311, 0.9817], ["O", 0.2106, 0.8647, 0.7692], ["O", 0.2924, 0.2759, 0.579], ["Ba", 0.2995, 0.7882, 0.0524], ["Sr", 0.8153, 0.1892, 0.6679], ["Ba", 0.5493, 0.4209, 0.281], ["Sr", 0.0773, 0.813, 0.9037], ["Sr", 0.6039, 0.8745, 0.6166], ["O", 0.9404, 0.8495, 0.3235], ["O", 0.5205, 0.2222, 0.3357], ["O", 0.4345, 0.69, 0.9267], ["Ba", 0.9053, 0.9141, 0.1388], ["O", 0.1622, 0.6488, 0.9034], ["O", 0.9733, 0.0948, 0.2634], ["Ba", 0.0668, 0.049, 0.7896], ["O", 0.9483, 0.6373, 0.4674], ["Ba", 0.9578, 0.4718, 0.3571], ["Ba", 0.6099, 0.855, 0.9767], ["Ba", 0.8107, 0.6448, 0.6263], ["O", 0.6718, 0.5303, 0.9404], ["O", 0.9535, 0.7234, 0.7719], ["O", 0.9966, 0.9487, 0.616], ["Ba", 0.8071, 0.6877, 0.3281], ["Sr", 0.5554, 0.6333, 0.4967], ["Ba", 0.1459, 0.002, 0.2665], ["O", 0.2748, 0.0437, 0.4288], ["O", 0.9082, 0.2825, 0.1135], ["Ba", 0.8236, 0.9006, 0.7597], ["O", 0.7156, 0.7586, 0.5104], ["O", 0.2443, 0.6318, 0.1426], ["Ba", 0.2296, 0.3547, 0.7626], ["O", 0.7415, 0.7619, 0.0943], ["Ba", 0.7361, 0.3788, 0.5073], ["O", 0.2551, 0.1337, 0.8251], ["O", 0.1713, 0.3885, 0.9746], ["O", 0.2295, 0.1624, 0.1826], ["O", 0.523, 0.9088, 0.4442], ["Ba", 0.3468, 0.874, 0.5062], ["Ba", 0.0323, 0.3139, 0.5565], ["O", 0.4699, 0.8034, 0.1632], ["O", 0.2342, 0.7005, 0.4317], ["Sr", 0.2689, 0.1057, 0.6164], ["O", 0.9551, 0.5719, 0.1923], ["Ba", 0.2973, 0.6812, 0.7456], ["Sr", 0.556, 0.6223, 0.7888], ["O", 0.4169, 0.4378, 0.8178], ["O", 0.759, 0.4097, 0.3004], ["Ba", 0.7926, 0.108, 0.998], ["Sr", 0.0845, 0.5474, 0.0442], ["Ba", 0.5414, 0.3704, 0.9497], ["O", 0.1778, 0.5075, 0.657], ["Ba", 0.5029, 0.0895, 0.1745], ["Sr", 0.8159, 0.6667, 0.9373], ["O", 0.6882, 0.0324, 0.1683], ["Ba", 0.0674, 0.7786, 0.5815], ["O", 0.0138, 0.217, 0.7273], ["Ba", 0.977, 0.3091, 0.9152], ["Ba", 0.5855, 0.1405, 0.7993], ["Sr", 0.5733, 0.6383, 0.092], ["O", 0.1053, 0.8465, 0.1092], ["Ba", 0.8896, 0.9956, 0.4626], ["Sr", 0.7575, 0.4214, 0.7895], ["O", 0.6703, 0.9933, 0.8615], ["O", 0.5924, 0.6331, 0.2907], ["O", 0.8574, 0.2264, 0.479], ["O", 0.7035, 0.7479, 0.819], ["Ba", 0.8085, 0.4452, 0.1014], ["O", 0.7658, 0.2568, 0.8681], ["O", 0.9213, 0.4953, 0.9173], ["O", 0.4685, 0.7287, 0.6426], ["Ba", 0.3802, 0.6463, 0.2856], ["Ba", 0.3143, 0.245, 0.3718], ["Ba", 0.0862, 0.7227, 0.276], ["O", 0.1265, 0.3691, 0.3707], ["Sr", 0.0689, 0.2507, 0.2108], ["O", 0.4823, 0.1692, 0.9945], ["O", 0.4618, 0.4704, 0.1002], ["Ba", 0.4748, 0.3833, 0.6153]]}, "run_times": ["r²SCAN and HSE06 on the channel's crystal in our DFT code (8 atoms): 8 s on 16 vCPUs (Intel Xeon).", "melt and quench of the insulator on the channel with PET-MAD, 10 runs (266 atoms): 1,106 to 1,861 s each on 16 vCPUs (AMD EPYC).", "r²SCAN relaxation of the stack in our DFT code, 10 runs (362 atoms): 361 to 1,003 s each on 16 vCPUs (Intel Xeon).", "melt, quench and vibrations of the glass with PET-MAD, on its energy's gradient, 6 runs (92 atoms): 1,599 to 2,182 s each on 4 vCPUs (Intel Xeon).", "r²SCAN relaxation of the glass in our DFT code, 6 runs (92 atoms): 486 to 1,267 s each on 16 vCPUs (AMD EPYC, Intel Xeon).", "levels of the glass in our DFT code, once with HSE06 and twice with dielectric-dependent PBE0, 6 runs (92 atoms): 263 to 602 s each on 16 vCPUs (AMD EPYC, Intel Xeon)."]}